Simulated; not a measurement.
{"material": "PbZr₀.₇₅Ge₀.₂₅O₃/CaHfO₃ on KTaO₃(001)", "family": "junctions of perovskite oxides", "design": {"substrate": "KTaO3", "face": "001", "first": "PbZr0.75Ge0.25O3", "second": "CaHfO3"}, "junction": "PbZr₀.₇₅Ge₀.₂₅O₃/CaHfO₃ on KTaO₃(001)", "structure": "perovskite", "substrate": "KTaO₃", "face": "(001)", "method": {"program": "dft", "version": "0.2.0 for most permittivities and relaxations of superlattices", "settings": "PAW at 520 eV. Each layer is relaxed in r²SCAN as a strained bulk crystal. Its band edges are those of a dielectric-dependent hybrid, which is PBE0 with its share of exact exchange set once to the inverse of the layer's electronic permittivity in r²SCAN. r²SCAN adds the shifts from a finer k-mesh and from spin–orbit coupling. The potentials at the atoms of an r²SCAN superlattice line up the two layers, whose middles are held while the interfaces relax, and the barriers are the mean of its two interfaces'."}, "check_against_measurements": {"summary": "The barrier for holes was compared with five measured junctions (Schafranek et al., 2011; Treske et al., 2015; Baniecki et al., 2017; Kim et al., 2019; Hoffmann et al., 2026), which are too few for a verdict. Two of the five are photoemission values that their authors think 0.3 and 0.4 eV too small, and two more junctions were left out since laboratories disagree. Its mean error was 0.58 eV in a value, more than the measured values' mean size of 0.34 eV, and 0.43 eV in a change between two junctions, which beats predicting no change (0.73 eV) only through one of the five. Two barriers calculated as 1.1 eV were measured as 0.16 and 0.30 eV, and one calculated as −0.54 eV as 0.15 eV. HSE06, which hadn't been chosen beforehand, did better on the same five, with 0.37 eV in a value and 0.16 eV in a change. The barrier for electrons did worse than predicting no change, with a mean error of 1.2 eV on six junctions, whose values were derived from valence offsets and gaps, or from tunnelling fits that their authors call underestimates (Kim et al., 2017 and 2019; Cho et al., 2021). Alloys and the gaps are unchecked.", "properties": {"barrier for holes": {"bar": "missed, with too few cases, an error in a change of 0.43 eV, against a bar of 0.35 and 0.73 for predicting no change, and an error in a value of 0.58 eV, against a bar of 0.17", "least_change_taken_as_resolved": "0.75 eV"}}, "failed": {"barrier for electrons": "an error in a change of 0.83 eV, against a bar of 0.13 and 0.27 for predicting no change"}}, "warnings": "An alloy is one small ordered cell, the interfaces are undoped, and the atoms don't vibrate. Whether a layer could be grown, or would relax its strain, separate or take another structure, is untested. Each bulk layer keeps a centre of inversion, so a ferroelectric is calculated unpolarised. The superlattice's free planes can polarise. In five junctions with a titanate, barring their moves in the plane changed the r²SCAN line-up by up to 0.05 eV. Relaxed in the DFT code's r²SCAN, eleven alloys' lattice constants lay from 0.1% below to 0.8% above the interpolated ones, so an alloy's strains can be out by that much. Two B cations in equal amounts are in rock-salt order, whose gap may be far from a random alloy's. The layers share an AO plane at one interface and a BO₂ plane at the other, and the barriers are the mean of the two. Those planes leave no charge even where the cations' valences differ, so any electron gas is left out.", "definitions": "The barrier for electrons is the second layer's conduction edge less the first's, and that for holes is the first's valence edge less the second's. Of the four methods, the last is the result, and the only one that the check against measurements speaks of. The substrate only sets the lattice in the plane. Strain is positive under tension, against a lattice that in an alloy is interpolated linearly between calculated ones.", "barriers_from_the_first_layer_into_the_second_eV": {"r²SCAN": {"electrons": 1.726, "holes": 0.493}, "HSE06": {"electrons": 2.007, "holes": 0.756}, "dielectric-dependent hybrid": {"electrons": 2.235, "holes": 1.126}, "that hybrid with spin–orbit coupling": {"electrons": 2.552, "holes": 1.078}}, "calculated_alignment": "straddling (type I)", "layers": [{"material": "PbZr₀.₇₅Ge₀.₂₅O₃", "is_an_ordered_model_of_an_alloy": true, "strains_along_the_cell_vectors_in_the_plane_percent": [-1.72, -1.72], "principal_strains_in_the_plane_percent": [-1.72, -1.72], "strain_along_the_growth_percent": 2.09, "mean_bonds_A": {"Zr–O": 2.088, "Ge–O": 1.929}, "mean_B_O_B_angles_degrees": {"in the plane": 162.1, "across the plane": 168.7}, "electronic_permittivity_r2scan": 5.98, "share_of_exact_exchange": 0.167, "orbitals_of_the_edges_r2scan": {"valence": {"O 2p": 0.757, "Pb 6s": 0.235}, "conduction": {"O 2s": 0.145, "O 2p": 0.046, "Zr 4s": 0.01, "Zr 4d": 0.033, "Pb 6p": 0.76}}, "gap_eV": {"r²SCAN": 2.727, "HSE06": 3.294, "dielectric-dependent hybrid": 3.401, "that hybrid with spin–orbit coupling": 3.066}, "structure_before_relaxing_A": {"symbols": ["O", "O", "O", "O", "O", "O", "O", "O", "O", "O", "O", "O", "Zr", "Zr", "Zr", "Ge", "Pb", "Pb", "Pb", "Pb"], "cell": [[5.643, 0.0, 0.0], [0.0, 5.643, 0.0], [0.0, 0.0, 8.205176]], "positions": [[1.269675, 1.551825, -0.20514], [4.091175, 1.269675, 0.20514], [1.551825, 4.373325, -0.20514], [4.373325, 4.091175, 0.20514], [0.282136, 0.0, 2.051294], [2.539364, 2.8215, 2.051294], [1.269675, 1.551825, 4.307728], [4.091175, 1.269675, 3.897448], [1.551825, 4.373325, 4.307728], [4.373325, 4.091175, 3.897448], [-0.282136, 0.0, 6.153882], [3.103636, 2.8215, 6.153882], [0.0, 0.0, 0.0], [2.8215, 2.8215, 0.0], [0.0, 0.0, 4.102588], [2.8215, 2.8215, 4.102588], [2.8215, 0.0, 2.051294], [0.0, 2.8215, 2.051294], [2.8215, 0.0, 6.153882], [0.0, 2.8215, 6.153882]]}, "structure_after_relaxing_A": {"symbols": ["O", "O", "O", "O", "O", "O", "O", "O", "O", "O", "O", "O", "Zr", "Zr", "Zr", "Ge", "Pb", "Pb", "Pb", "Pb"], "cell": [[5.643, 0.0, 0.0], [0.0, 5.643, 0.0], [0.0013, -0.051191, 8.289357]], "positions": [[1.051972, 1.725926, 8.135205], [3.85861, 1.042904, 0.019196], [1.78569, 4.548905, 8.270161], [4.592328, 3.865883, 0.154151], [0.154284, 0.123799, 2.080427], [2.674873, 2.665351, 2.166537], [1.509167, 1.427901, 4.299761], [4.195759, 1.488935, 4.127217], [1.448541, 4.102874, 4.16214], [4.135133, 4.163908, 3.989596], [5.490016, -0.174991, 6.20893], [2.969427, 2.926458, 6.12282], [0.0, 0.0, -0.0], [2.8215, 2.8215, -0.0], [0.00065, -0.025596, 4.144678], [2.82215, 2.795904, 4.144678], [2.80146, 0.061295, 2.136915], [0.050813, 2.783071, 2.165659], [2.84284, -0.112487, 6.152441], [-0.049513, 2.808737, 6.123697]]}}, {"material": "CaHfO₃", "is_an_ordered_model_of_an_alloy": false, "strains_along_the_cell_vectors_in_the_plane_percent": [0.04, 0.04], "principal_strains_in_the_plane_percent": [0.04, 0.04], "strain_along_the_growth_percent": -0.06, "mean_bonds_A": {"Hf–O": 2.082}, "mean_B_O_B_angles_degrees": {"in the plane": 147.2, "across the plane": 145.7}, "electronic_permittivity_r2scan": 4.09, "share_of_exact_exchange": 0.245, "orbitals_of_the_edges_r2scan": {"valence": {"O 2p": 0.982, "Hf 5p": 0.007, "Hf 4f": 0.009}, "conduction": {"O 2p": 0.034, "Hf 5d": 0.966}}, "gap_eV": {"r²SCAN": 4.946, "HSE06": 6.058, "dielectric-dependent hybrid": 6.763, "that hybrid with spin–orbit coupling": 6.695}, "structure_before_relaxing_A": {"symbols": ["O", "O", "O", "O", "O", "O", "O", "O", "O", "O", "O", "O", "Hf", "Hf", "Hf", "Hf", "Ca", "Ca", "Ca", "Ca"], "cell": [[5.643, 0.0, 0.0], [0.0, 5.643, 0.0], [0.0, 0.0, 7.975304]], "positions": [[1.269675, 1.551825, -0.199397], [4.091175, 1.269675, 0.199397], [1.551825, 4.373325, -0.199397], [4.373325, 4.091175, 0.199397], [0.28213, 0.0, 1.993826], [2.53937, 2.8215, 1.993826], [1.269675, 1.551825, 4.187049], [4.091175, 1.269675, 3.788255], [1.551825, 4.373325, 4.187049], [4.373325, 4.091175, 3.788255], [-0.28213, 0.0, 5.981478], [3.10363, 2.8215, 5.981478], [0.0, 0.0, 0.0], [2.8215, 2.8215, 0.0], [0.0, 0.0, 3.987652], [2.8215, 2.8215, 3.987652], [2.8215, 0.0, 1.993826], [0.0, 2.8215, 1.993826], [2.8215, 0.0, 5.981478], [0.0, 2.8215, 5.981478]]}, "structure_after_relaxing_A": {"symbols": ["O", "O", "O", "O", "O", "O", "O", "O", "O", "O", "O", "O", "Hf", "Hf", "Hf", "Hf", "Ca", "Ca", "Ca", "Ca"], "cell": [[5.643, 0.0, 0.0], [0.0, 5.643, 0.0], [0.0, 0.0, 7.972206]], "positions": [[1.129533, 1.690237, 7.539489], [3.951033, 1.131263, 0.432716], [1.691967, 4.511737, 7.539489], [4.513467, 3.952763, 0.432716], [0.579225, 0.209389, 1.993051], [2.242275, 3.030889, 1.993051], [1.129533, 1.690237, 4.418819], [3.951033, 1.131263, 3.553387], [1.691967, 4.511737, 4.418819], [4.513467, 3.952763, 3.553387], [5.063775, -0.209389, 5.979154], [3.400725, 2.612111, 5.979154], [0.0, -0.0, -0.0], [2.8215, 2.8215, -0.0], [0.0, -0.0, 3.986103], [2.8215, 2.8215, 3.986103], [2.878984, -0.253454, 1.993051], [-0.057484, 2.568046, 1.993051], [2.764016, 0.253454, 5.979154], [0.057484, 3.074954, 5.979154]]}}], "superlattice": {"thicknesses_A": {"CaHfO₃": 21.9, "PbZr₀.₇₅Ge₀.₂₅O₃": 26.9}, "atoms_held": [1, 3, 6, 8, 11, 14, 17, 20, 23, 26, 29, 31, 34, 36, 39, 42, 45, 48, 51, 53, 56, 59, 63, 66, 70, 73, 76, 79, 82, 85, 89, 92, 95, 98, 102, 105, 108, 111, 115, 118], "structure_before_relaxing_A": {"symbols": ["O", "O", "O", "O", "O", "O", "O", "O", "O", "O", "O", "O", "O", "O", "O", "O", "O", "O", "O", "O", "O", "O", "O", "O", "O", "O", "O", "O", "O", "O", "O", "O", "O", "Hf", "Hf", "Hf", "Hf", "Hf", "Hf", "Hf", "Hf", "Hf", "Hf", "Hf", "Ca", "Ca", "Ca", "Ca", "Ca", "Ca", "Ca", "Ca", "Ca", "Ca", "Ca", "O", "O", "O", "O", "O", "O", "O", "O", "O", "O", "O", "O", "O", "O", "O", "O", "O", "O", "O", "O", "O", "O", "O", "O", "O", "O", "O", "O", "O", "O", "O", "O", "O", "O", "O", "O", "O", "O", "O", "Zr", "Zr", "Zr", "Zr", "Zr", "Zr", "Zr", "Zr", "Zr", "Zr", "Ge", "Ge", "Ge", "Pb", "Pb", "Pb", "Pb", "Pb", "Pb", "Pb", "Pb", "Pb", "Pb", "Pb", "Pb", "Pb"], "cell": [[5.643, 0.0, 0.0], [0.0, 5.643, 0.0], [0.004225, -0.166371, 48.863977]], "positions": [[1.133758, 1.523866, 48.43126], [1.129533, 1.690237, 7.539489], [1.129533, 1.690237, 15.511695], [3.951033, 1.131263, 8.404922], [3.951033, 1.131263, 16.377128], [1.696192, 4.345366, 48.43126], [1.691967, 4.511737, 7.539489], [1.691967, 4.511737, 15.511695], [4.513467, 3.952763, 8.404922], [4.513467, 3.952763, 16.377128], [0.579225, 0.209389, 1.993051], [0.579225, 0.209389, 9.965257], [0.579225, 0.209389, 17.937463], [2.242275, 3.030889, 1.993051], [2.242275, 3.030889, 9.965257], [2.242275, 3.030889, 17.937463], [1.129533, 1.690237, 4.418819], [1.129533, 1.690237, 12.391025], [1.129533, 1.690237, 20.363231], [3.951033, 1.131263, 3.553387], [3.951033, 1.131263, 11.525593], [3.951033, 1.131263, 19.497799], [1.691967, 4.511737, 4.418819], [1.691967, 4.511737, 12.391025], [1.691967, 4.511737, 20.363231], [4.513467, 3.952763, 3.553387], [4.513467, 3.952763, 11.525593], [4.513467, 3.952763, 19.497799], [5.063775, 5.433611, 5.979154], [5.063775, 5.433611, 13.95136], [3.400725, 2.612111, 5.979154], [3.400725, 2.612111, 13.95136], [3.400725, 2.612111, 21.923566], [-0.0, -0.0, 0.0], [5.643, -0.0, 7.972206], [5.643, -0.0, 15.944412], [2.8215, 2.8215, 7.972206], [2.8215, 2.8215, 15.944412], [5.643, -0.0, 3.986103], [5.643, -0.0, 11.958309], [5.643, -0.0, 19.930515], [2.8215, 2.8215, 3.986103], [2.8215, 2.8215, 11.958309], [2.8215, 2.8215, 19.930515], [2.878984, 5.389546, 1.993051], [2.878984, 5.389546, 9.965257], [2.878984, 5.389546, 17.937463], [5.585516, 2.568046, 1.993051], [5.585516, 2.568046, 9.965257], [5.585516, 2.568046, 17.937463], [2.764016, 0.253454, 5.979154], [2.764016, 0.253454, 13.95136], [0.057484, 3.074954, 5.979154], [0.057484, 3.074954, 13.95136], [0.057484, 3.074954, 21.923566], [1.050997, 1.764319, 23.841754], [1.052297, 1.713128, 32.131111], [1.053597, 1.661937, 40.420468], [3.858935, 1.030106, 24.015102], [3.860235, 0.978915, 32.304459], [3.861535, 0.927724, 40.593816], [3.85861, 1.042904, 0.019196], [1.784715, 4.587298, 23.97671], [1.786015, 4.536107, 32.266067], [1.787315, 4.484916, 40.555424], [4.592653, 3.853085, 24.150057], [4.593953, 3.801894, 32.439414], [4.595253, 3.750703, 40.728771], [4.592328, 3.865883, 0.154151], [0.154609, 0.111001, 26.076333], [0.155909, 0.05981, 34.36569], [0.157209, 0.008619, 42.655047], [2.675198, 2.652553, 26.162443], [2.676498, 2.601362, 34.4518], [2.677798, 2.550171, 42.741157], [1.509492, 1.415103, 28.295667], [1.510792, 1.363912, 36.585024], [1.512092, 1.312721, 44.874381], [4.196084, 1.476137, 28.123123], [4.197384, 1.424946, 36.41248], [4.198684, 1.373755, 44.701837], [1.448866, 4.090076, 28.158046], [1.450166, 4.038885, 36.447403], [1.451466, 3.987694, 44.73676], [4.135458, 4.15111, 27.985502], [4.136758, 4.099919, 36.274859], [4.138058, 4.048728, 44.564216], [5.489041, 5.506402, 21.915479], [5.490341, 5.455211, 30.204836], [5.491641, 5.40402, 38.494193], [5.492941, 5.352829, 46.78355], [2.969752, 2.91366, 30.118726], [2.971052, 2.862469, 38.408083], [2.972352, 2.811278, 46.69744], [5.643325, -0.012798, 23.995906], [5.644625, -0.063989, 32.285263], [5.645925, -0.11518, 40.57462], [2.821825, 2.808702, 23.995906], [2.823125, 2.757511, 32.285263], [2.824425, 2.70632, 40.57462], [2.8215, 2.8215, 0.0], [5.643975, -0.038394, 28.140584], [5.645275, -0.089585, 36.429941], [5.646575, -0.140776, 44.719298], [2.822475, 2.783106, 28.140584], [2.823775, 2.731915, 36.429941], [2.825075, 2.680724, 44.719298], [2.801785, 0.048497, 26.132821], [2.803085, -0.002694, 34.422178], [2.804385, -0.053885, 42.711535], [0.051138, 2.770273, 26.161565], [0.052438, 2.719082, 34.450922], [0.053738, 2.667891, 42.740279], [2.841865, -0.074094, 21.85899], [2.843165, 5.517715, 30.148347], [2.844465, 5.466524, 38.437704], [2.845765, 5.415333, 46.727061], [5.593812, 2.795939, 30.119603], [5.595112, 2.744748, 38.40896], [5.596412, 2.693557, 46.698317]]}, "structure_after_relaxing_A": {"symbols": ["O", "O", "O", "O", "O", "O", "O", "O", "O", "O", "O", "O", "O", "O", "O", "O", "O", "O", "O", "O", "O", "O", "O", "O", "O", "O", "O", "O", "O", "O", "O", "O", "O", "Hf", "Hf", "Hf", "Hf", "Hf", "Hf", "Hf", "Hf", "Hf", "Hf", "Hf", "Ca", "Ca", "Ca", "Ca", "Ca", "Ca", "Ca", "Ca", "Ca", "Ca", "Ca", "O", "O", "O", "O", "O", "O", "O", "O", "O", "O", "O", "O", "O", "O", "O", "O", "O", "O", "O", "O", "O", "O", "O", "O", "O", "O", "O", "O", "O", "O", "O", "O", "O", "O", "O", "O", "O", "O", "O", "Zr", "Zr", "Zr", "Zr", "Zr", "Zr", "Zr", "Zr", "Zr", "Zr", "Ge", "Ge", "Ge", "Pb", "Pb", "Pb", "Pb", "Pb", "Pb", "Pb", "Pb", "Pb", "Pb", "Pb", "Pb", "Pb"], "cell": [[5.643, 0.0, 0.0], [0.0, 5.643, 0.0], [0.004225, -0.166371, 48.863977]], "positions": [[1.034942, 1.629125, 48.618867], [1.129533, 1.690237, 7.539489], [1.128551, 1.685199, 15.492821], [3.951033, 1.131263, 8.404922], [3.939544, 1.122456, 16.367974], [1.790441, 4.46046, 48.637809], [1.691967, 4.511737, 7.539489], [1.686153, 4.50895, 15.5157], [4.513467, 3.952763, 8.404922], [4.507573, 3.953384, 16.381409], [0.55899, 0.208453, 2.008145], [0.579225, 0.209389, 9.965257], [0.571046, 0.228074, 17.9222], [2.281416, 3.012697, 1.985137], [2.242275, 3.030889, 9.965257], [2.237695, 3.006168, 17.924455], [1.137065, 1.679218, 4.421197], [1.129533, 1.690237, 12.391025], [1.027739, 1.765735, 20.314946], [3.939506, 1.112281, 3.552666], [3.951033, 1.131263, 11.525593], [3.939409, 1.157518, 19.478683], [1.68669, 4.497738, 4.414719], [1.691967, 4.511737, 12.391025], [1.652248, 4.506446, 20.212044], [4.52611, 3.938158, 3.54678], [4.513467, 3.952763, 11.525593], [4.448369, 3.997056, 19.510734], [5.05822, 5.430021, 5.981966], [5.063775, 5.433611, 13.95136], [3.406879, 2.610078, 5.978394], [3.400725, 2.612111, 13.95136], [3.293948, 2.810873, 21.968399], [0.027401, -0.028909, 0.037488], [5.643, 0.0, 7.972206], [5.634976, 0.005839, 15.934391], [2.8215, 2.8215, 7.972206], [2.817157, 2.814817, 15.938639], [5.633804, -0.002187, 3.996761], [5.643, 0.0, 11.958309], [5.634623, 0.012389, 19.886021], [2.832801, 2.815774, 3.987162], [2.8215, 2.8215, 11.958309], [2.779325, 2.795063, 19.91883], [2.867471, 5.37945, 1.958811], [2.878984, 5.389546, 9.965257], [2.864778, 5.365951, 17.929726], [5.60347, 2.568608, 1.956054], [5.585516, 2.568046, 9.965257], [5.571617, 2.592926, 17.962096], [2.75758, 0.252838, 5.971606], [2.764016, 0.253454, 13.95136], [0.065608, 3.073698, 5.973711], [0.057484, 3.074954, 13.95136], [-0.000702, 3.062557, 21.993682], [1.085376, 1.748529, 23.662661], [1.052297, 1.713128, 32.131111], [1.050892, 1.658698, 40.422149], [3.865375, 1.039272, 24.24881], [3.860235, 0.978915, 32.304459], [3.868543, 0.935238, 40.618211], [3.978852, 1.165429, 0.385965], [1.698601, 4.510662, 23.817084], [1.786015, 4.536107, 32.266067], [1.789072, 4.48793, 40.529479], [4.603493, 3.868397, 24.218821], [4.593953, 3.801894, 32.439414], [4.58931, 3.751572, 40.726971], [4.500545, 3.989522, 0.378819], [0.235618, -0.042727, 26.089211], [0.155909, 0.05981, 34.36569], [0.196261, 0.005519, 42.659956], [2.641952, 2.709934, 26.210067], [2.676498, 2.601362, 34.4518], [2.624999, 2.60171, 42.738356], [1.509432, 1.425173, 28.319886], [1.510792, 1.363912, 36.585024], [1.457049, 1.364228, 44.882277], [4.169202, 1.451696, 28.094591], [4.197384, 1.424946, 36.41248], [4.171375, 1.357652, 44.6022], [1.464391, 4.111977, 28.249579], [1.450166, 4.038885, 36.447403], [1.489399, 4.043668, 44.797371], [4.172545, 4.130149, 27.987007], [4.136758, 4.099919, 36.274859], [4.145639, 4.042511, 44.544805], [5.264556, 5.436551, 21.948406], [5.467847, 5.444942, 30.211226], [5.491641, 5.40402, 38.494193], [5.410493, 5.540381, 46.801589], [3.004072, 2.894656, 30.127803], [2.971052, 2.862469, 38.408083], [3.007812, 2.780683, 46.661643], [5.631941, 0.054094, 23.989174], [5.644625, -0.063989, 32.285263], [5.641974, -0.124331, 40.579144], [2.85055, 2.835006, 24.040096], [2.823125, 2.757511, 32.285263], [2.818101, 2.706146, 40.573207], [2.798837, 2.787647, -0.02139], [5.663898, 0.00717, 28.149592], [5.645275, -0.089585, 36.429941], [5.612153, -0.172018, 44.731605], [2.813246, 2.801786, 28.155507], [2.823775, 2.731915, 36.429941], [2.832051, 2.669334, 44.710593], [2.814016, 0.078953, 26.218619], [2.803085, -0.002694, 34.422178], [2.786243, -0.08939, 42.703758], [-0.014437, 2.927538, 26.18537], [0.052438, 2.719082, 34.450922], [0.058464, 2.616146, 42.725938], [2.796846, 0.102075, 21.976603], [2.846601, 5.54042, 30.165549], [2.844465, 5.466524, 38.437704], [2.812662, 5.33325, 46.671943], [5.582159, 2.843939, 30.13257], [5.595112, 2.744748, 38.40896], [5.688219, 2.547822, 46.661803]]}}, "run_times": ["r²SCAN relaxation of a strained layer in the DFT code, 4 runs (20 atoms): 42 to 137 s each on 16 vCPUs (AMD EPYC, Intel Xeon).", "r²SCAN bands and permittivity of a strained layer in the DFT code, 2 runs (20 atoms): 122 to 186 s each on 16 vCPUs (Intel Xeon).", "r²SCAN, HSE06, dielectric-dependent hybrid and spin–orbit levels of a strained layer in the DFT code, 2 runs (20 atoms): 144 to 210 s each on 16 vCPUs (AMD EPYC, Intel Xeon).", "r²SCAN relaxation of the superlattice (120 atoms): 359 s on 16 vCPUs (Intel Xeon)."]}